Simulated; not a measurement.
{"formula": "LiNbO3", "space_group": "R3c", "property": "the elastic constants, and the bulk, shear and Young's moduli", "method": {"name": "small strains, starting from the crystal as relaxed in PBE+D3", "program": "our DFT code", "run_in": "PBE+D3", "as_run": ["Our DFT code strained the relaxed crystal, in PBE+D3."], "in_general": "The cell is strained slightly along each independent direction, its atoms are relaxed, and the elastic constants are read from the stresses, in the ground state's own method and magnetic order. The moduli are Hill's means for a dense polycrystal at 0 K. They say how a perfect crystal gives at first, and nothing of when it yields or breaks. Our DFT code, VASP or ABINIT gives the forces and stresses, and our own scripts fit the constants to them. Outside our DFT code they also relax the atoms, and they correct VASP's stress for its cutoff."}, "notes": ["Our DFT code strained the relaxed crystal, in PBE+D3."], "structure": {"cell": {"a": 5.13, "c": 13.89}, "sites": [["Li", "6a", 0, 0, 0], ["Nb", "6a", 0, 0, 0.2183], ["O", "18b", 0.0422, 0.3438, 0.2815]], "relaxed_in": "PBE+D3", "starting_structure": "a measured one from the Crystallography Open Database"}, "values": {"bulk_modulus_in_GPa": 115, "shear_modulus_in_GPa": 63, "Young's_modulus_in_GPa": 161}, "notes_on_the_results": {"notes": ["Elastic constants in GPa (atoms relaxed under strains of about 1%, x along a and y in the plane of a and b): C₁₁ = 202, C₁₂ = 66.1, C₁₃ = 68.7, C₃₃ = 229, C₄₄ = 56.3, C₁₄ = 11.0.", "A polycrystal, by Hill's mean: bulk modulus 115 GPa, shear modulus 63.4 GPa, Young's modulus 161 GPa, Poisson's ratio 0.27."]}, "run_times": {"this_calculation": ["Our DFT code, PBE+D3 relaxation in a fixed cell for the elastic constants, 5 runs (10 atoms, 6×6×6 k-mesh): from 6 s (3 steps) to 1.8 min (10 steps) on 4 vCPUs, summing to 3.9 min."]}}